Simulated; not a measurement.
{"formula": "CaHf2WO8", "space_group": "Cmmm", "property": "spin–orbit splittings at the band edges", "method": {"name": "r²SCAN with spin–orbit coupling", "program": "dft", "known_error": "In our tests on 11 semiconductors with no atom heavier than tellurium, r²SCAN's split-off energies were typically 5% under the measured ones (in Carrier and Wei, arXiv:cond-mat/0403409), while its gaps are usually too narrow, and its spin splittings have had only one test against measurement (Sakano et al., arXiv:1205.3005)."}, "notes": ["The bands, and so the gap, were made self-consistent with spin–orbit coupling, with no atom moved.", "The crystal has an inversion, which with time reversal keeps every level twofold, so no band's spins are split.", "Coordinates of k are in the reciprocal axes of the conventional cell.", "The remaining notes are on the crystal's structure and ground state.", "The gap in r²SCAN is typically 20 to 30% too narrow, by our tests."], "structure": {"cell": {"a": 6.773, "b": 6.878, "c": 6.507}, "sites": [["Ca", "2a", 0, 0, 0], ["Hf", "4l", 0, 0.5, 0.2454], ["W", "2d", 0, 0, 0.5], ["O", "4i", 0, 0.3197, 0], ["O", "4j", 0, 0.2875, 0.5], ["O", "8o", 0.1965, 0, 0.2913]], "relaxed_in": "r²SCAN", "starting_structure": "a calculated one from the Alexandria database"}, "values": {"r²SCAN_gap_without_the_coupling_eV": 2.89, "r²SCAN_gap_with_the_coupling_eV": 2.87, "valence_top_at": "Γ", "conduction_bottom_at": "zone-boundary point k = (0, 0, 0.5)", "valence_spin_splitting_meV": 0, "valence_spin_splitting_coefficient_α_eV_Å": 0, "conduction_spin_splitting_meV": 0, "conduction_spin_splitting_coefficient_α_eV_Å": 0}, "ground_state": {"method": "r²SCAN", "program": "dft", "energy_above_hull_meV_per_atom": 117, "magnetic_order": "none"}, "notes_on_the_results": {"notes": ["Without the coupling, neither edge is a threefold level that lies clear of the other bands, so no split-off energy is given."]}, "run_times": {"this_property": ["r²SCAN+SOC single point with band energies (12 atoms, 72 k-points, with a search for the band edges over many further k-points): 11 s on 16 vCPUs (AMD EPYC)."]}}